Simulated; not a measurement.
{"series": "Capture at the levels of O_i in monoclinic HfO₂", "what_changes": "the charge", "about": "These values are gathered from the members' own records, and the series may have further members that aren't given here. A pair of members is compared in the methods that have both. The methods disagree on it if two put it in opposite orders, each by more than any stated margin, and it's otherwise too close to tell if one is within that margin. Signs are counted likewise. A percentage is null where the mean size is within the margin. Agreement between methods doesn't show that they're right.", "quantities": [{"quantity": "the level above the valence band, in eV", "methods_and_checks": ["DFT, in supercells of 120 to 224 sites, with the screened hybrid HSE06, r²SCAN with 1/ε∞ of exact exchange (DD-r²SCAN), the middle-range hybrid HISS and plain r²SCAN. Each has its own band edges and its own curves, along the line between the two charges' minima. A small v is a vacancy. HSE06's levels passed their lab check, missing 55 measured ones, mostly in Si, Ge and GaN, by 0.13 eV on average (10% of the gap), while HISS's and r²SCAN's failed it. HSE06's differences within a host missed by 0.14 eV, nearly their own mean size, its only three in oxides were about 0.4 eV too shallow, and no gate oxide or silicon nitride was checked."], "members": [{"member": "(+2/+1)", "note": "Its own record has further notes. It's outside the gap in r²SCAN.", "HSE06": 0.91, "DD-r²SCAN": 1.19, "HISS": 1.44, "r²SCAN": -0.02}, {"member": "(+1/0)", "note": "Its own record has further notes.", "HSE06": 0.93, "DD-r²SCAN": 1.33, "HISS": 1.34, "r²SCAN": 0.31}, {"member": "(0/-1)", "note": "-1 is never the stable charge. Its own record has further notes.", "HSE06": 2.89, "DD-r²SCAN": 3.2, "HISS": 3.5, "r²SCAN": 1.92}, {"member": "(-1/-2)", "note": "-1 is never the stable charge.", "HSE06": 2.11, "DD-r²SCAN": 2.58, "HISS": 2.63, "r²SCAN": 1.39}], "agreement": {"margin": 0.03, "all methods": {"on_each_member's_sign": {"agree": 3, "disagree": 0}, "on_each_pair's_order": {"agree": 5}}, "DD-r²SCAN against HSE06": {"on_each_member's_sign": {"agree": 4, "disagree": 0}, "on_each_pair's_order": {"agree": 5, "disagree": 0}, "mean_difference": 0.365, "mean_absolute_difference_as_percent_of_the_mean_size": 21.3, "mean_absolute_difference_in_changes_between_members_as_percent_of_their_mean_size": 9.3}, "HISS against HSE06": {"on_each_member's_sign": {"agree": 4, "disagree": 0}, "on_each_pair's_order": {"agree": 5, "disagree": 0}, "mean_difference": 0.517, "mean_absolute_difference_as_percent_of_the_mean_size": 30.3, "mean_absolute_difference_in_changes_between_members_as_percent_of_their_mean_size": 8.6}, "r²SCAN against HSE06": {"on_each_member's_sign": {"agree": 3, "disagree": 0}, "on_each_pair's_order": {"agree": 5, "disagree": 0}, "mean_difference": -0.81, "mean_absolute_difference_as_percent_of_the_mean_size": 47.4, "mean_absolute_difference_in_changes_between_members_as_percent_of_their_mean_size": 17.7}}}, {"quantity": "the mean of the two charges' relaxation energies, in eV", "methods_and_checks": ["DFT, in supercells of 120 to 224 sites, with the screened hybrid HSE06, r²SCAN with 1/ε∞ of exact exchange (DD-r²SCAN), the middle-range hybrid HISS and plain r²SCAN. Each has its own band edges and its own curves, along the line between the two charges' minima. A small v is a vacancy. These missed their lab check: 20 in HSE06, mostly in GaN, were too large by 0.17 eV on average (53% of their mean), as an offset and not a factor, though changes within a host were good to 28%."], "members": [{"member": "(+2/+1)", "note": "Its own record has further notes. r²SCAN's rests on an extended curve.", "HSE06": 2.82, "DD-r²SCAN": 2.92, "HISS": 3.4, "r²SCAN": 2.08}, {"member": "(+1/0)", "note": "Its own record has further notes. HSE06's, DD-r²SCAN's and r²SCAN's rest on an extended curve.", "HSE06": 1.53, "DD-r²SCAN": 1.63, "HISS": 1.75, "r²SCAN": 1.3}, {"member": "(0/-1)", "note": "-1 is never the stable charge. Its own record has further notes. HSE06's, DD-r²SCAN's, HISS's and r²SCAN's rest on an extended curve.", "HSE06": 3.43, "DD-r²SCAN": 3.51, "HISS": 3.84, "r²SCAN": 2.77}, {"member": "(-1/-2)", "note": "-1 is never the stable charge. r²SCAN's rests on an extended curve.", "HSE06": 1.74, "DD-r²SCAN": 1.8, "HISS": 1.88, "r²SCAN": 1.53}], "agreement": {"margin": 0.03, "all methods": {"on_each_member's_sign": {"agree": 4, "disagree": 0}, "on_each_pair's_order": {"agree": 6, "disagree": 0}}, "DD-r²SCAN against HSE06": {"on_each_member's_sign": {"agree": 4, "disagree": 0}, "on_each_pair's_order": {"agree": 6, "disagree": 0}, "mean_difference": 0.085, "mean_absolute_difference_as_percent_of_the_mean_size": 3.6, "mean_absolute_difference_in_changes_between_members_as_percent_of_their_mean_size": 2.1}, "HISS against HSE06": {"on_each_member's_sign": {"agree": 4, "disagree": 0}, "on_each_pair's_order": {"agree": 6, "disagree": 0}, "mean_difference": 0.337, "mean_absolute_difference_as_percent_of_the_mean_size": 14.2, "mean_absolute_difference_in_changes_between_members_as_percent_of_their_mean_size": 22.3}, "r²SCAN against HSE06": {"on_each_member's_sign": {"agree": 4, "disagree": 0}, "on_each_pair's_order": {"agree": 6, "disagree": 0}, "mean_difference": -0.46, "mean_absolute_difference_as_percent_of_the_mean_size": 19.3, "mean_absolute_difference_in_changes_between_members_as_percent_of_their_mean_size": 29.8}}}, {"quantity": "the classical barrier to capturing an electron, in eV, where the level is in the gap and the curves give one under 2.5", "methods_and_checks": ["DFT, in supercells of 120 to 224 sites, with the screened hybrid HSE06, r²SCAN with 1/ε∞ of exact exchange (DD-r²SCAN), the middle-range hybrid HISS and plain r²SCAN. Each has its own band edges and its own curves, along the line between the two charges' minima. A small v is a vacancy. These missed their lab check: half of 16 in HSE06 were 0.12 to 2.3 eV where the measured activation energy is under 0.09, so a high one doesn't show that the real capture is slow."], "members": [{"member": "(+2/+1)", "note": "Its own record has further notes. HSE06's is 0.1 to 0.5, by where the extension begins."}, {"member": "(+1/0)", "note": "Its own record has further notes. HSE06's is over 2.5."}, {"member": "(0/-1)", "note": "-1 is never the stable charge. Its own record has further notes. HSE06's and DD-r²SCAN's rest on an extended curve.", "DD-r²SCAN": 0.04, "r²SCAN": 0.07}, {"member": "(-1/-2)", "note": "-1 is never the stable charge. r²SCAN's rests on an extended curve."}]}, {"quantity": "the classical barrier to capturing a hole, in eV, where the level is in the gap and the curves give one under 2.5", "methods_and_checks": ["DFT, in supercells of 120 to 224 sites, with the screened hybrid HSE06, r²SCAN with 1/ε∞ of exact exchange (DD-r²SCAN), the middle-range hybrid HISS and plain r²SCAN. Each has its own band edges and its own curves, along the line between the two charges' minima. A small v is a vacancy. These missed their lab check: half of 16 in HSE06 were 0.12 to 2.3 eV where the measured activation energy is under 0.09, so a high one doesn't show that the real capture is slow."], "members": [{"member": "(+2/+1)", "note": "Its own record has further notes."}, {"member": "(+1/0)", "note": "Its own record has further notes. HSE06's, DD-r²SCAN's and r²SCAN's rest on an extended curve.", "HSE06": 0.05, "DD-r²SCAN": 0.0, "HISS": 0.02}, {"member": "(0/-1)", "note": "-1 is never the stable charge. Its own record has further notes.", "HSE06": 0.0, "DD-r²SCAN": 0.01, "HISS": 0.0, "r²SCAN": 0.03}, {"member": "(-1/-2)", "note": "-1 is never the stable charge. HSE06's, DD-r²SCAN's, HISS's and r²SCAN's rest on an extended curve.", "HSE06": 0.07, "r²SCAN": 0.0}]}]}